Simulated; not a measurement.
{"formula": "Y3Co8Ni", "space_group": "R-3m", "property": "magnetocrystalline anisotropy and orbital moments", "method": {"name": "r²SCAN with spin–orbit coupling, in the projected form, by second variation, summed by tetrahedra, without the spins' canting", "program": "dft", "known_error": "On 20 ferromagnetic metals in our tests, given their measured structures and orders, it had the measured easy direction for 16 and the anisotropy constant within a factor of two for 10, but another order can reverse its sign. r²SCAN has no unique form for spins that can tilt. On 60 random magnets with small cells, in the DFT code but with smearing, older PAW data and coarser k-meshes, the spin–orbit part in its multicollinear form, which we trust less, differed from the projected form's by a median of 21%, and had the other sign for 6."}, "notes": ["The anisotropy field is 2K/M, the magnetic hardness is √(K/μ₀M²), and the bound on the energy product is for a coercivity as large as that field.", "The anisotropy is for 0 K, and includes the dipolar energy. We haven't tested the orbital moments against measurements.", "An element's sites are numbered as they come in the structure.", "The remaining notes are on the crystal's structure and ground state.", "r²SCAN puts the magnetic metals Cr, Fe and Co too low in energy beside many of their compounds, so one that has been made can seem unstable, most of all where that element is among its competing phases.", "r²SCAN can give a metal moments that are too large, or that the real one lacks, and can choose the wrong order."], "caution": "The crystal's structure or ground state is in some doubt; see the notes after the results.", "structure": {"cell": {"a": 5.005, "c": 24.398}, "sites": [["Y", "3a", 0, 0, 0], ["Y", "6c", 0, 0, 0.1407], ["Co", "6c", 0, 0, 0.3258], ["Co", "18h", 0.1587, 0.8413, 0.4127], ["Ni", "3b", 0, 0, 0.5]], "relaxed_in": "r²SCAN", "starting_structure": "a calculated one from the Open Quantum Materials Database"}, "values": {"anisotropy_constant_MJ_per_m3": 0.61, "anisotropy_energy_meV_per_magnetic_atom": 0.084, "easy_axis": "c", "direction_is_clear_of_the_k_point_error": true, "anisotropy_field_T": 2.1, "magnetic_hardness_parameter": 1.18, "bound_on_the_energy_product_kJ_per_m3": 109, "spin_magnetisation_T": 0.74, "orbital_moments_μB": {"spins along c": {"Y1": -0.024, "Y2": -0.012, "Co1": 0.099, "Co2": 0.093, "Ni": 0.043}, "spins along a": {"Y1": -0.015, "Y2": -0.015, "Co1": 0.081, "Co2": 0.089, "Ni": 0.037}}}, "ground_state": {"method": "r²SCAN", "program": "dft", "energy_above_hull_meV_per_atom": 51, "magnetic_order": "ferromagnetic", "kind_of_order_is_decided_in_this_method": false}, "notes_on_the_results": {"notes": ["Spin–orbit coupling is added to the collinear state by second variation. In r²SCAN the spin moments within atomic spheres are Y1 −0.25, Y2 −0.29, Co1 1.86, Co2 1.69, Ni 0.43 μB. The magnetic atoms are taken to be those of Co1 and Co2.", "The easy axis is c. Spins at right angles to it, along a, cost 0.084 meV per magnetic atom more, so K = 0.61 MJ/m³, to within about 0.01 from the k-points and how they are summed.", "In meV per magnetic atom, the energy along a less that along c is made of +0.088 from spin–orbit coupling in second variation with smearing, −0.003 from removing the smearing and −0.001 from the dipolar fields between the atoms (without a sample's shape). Half the change in each element's spin–orbit energy is Y −0.005, Co +0.091, Ni −0.001. That splits what two elements cause together equally between them, and would add up to the first part if second order were exact.", "Orbital moments are means over a site's atoms, projected on orthogonalised (Löwdin) atomic orbitals, in second variation, and positive where parallel to the atom's spin.", "The dipolar part is summed over the spin density of the run without spin–orbit coupling. It leaves out each atom's field on itself, taking an atom to be all the points that lie nearest to it. With touching spheres as the atoms, it would be +0.000 meV per magnetic atom, in place of −0.001.", "In its projected form, r²SCAN sees the spin density only along the direction that is being tested, so a tilt of the spins away from that direction has no exchange field. Symmetry lets the spins cant when they lie along some of these directions. The projected form leaves out the energy of that canting, which can exceed the whole anisotropy, and reverse its sign.", "The finest k-mesh has 2,048 points. The directions' energies are summed on it by tetrahedra, which have no smearing but converge more slowly with the k-mesh. The density, the spin and orbital moments and the elements' shares have a Gaussian smearing of 0.1 eV. The PAW data and the cutoff, of 561 eV, are the defaults of the DFT code.", "The remaining notes are on the crystal's structure and ground state.", "The magnetic order is undecided, since the lowest states are too close to rank with confidence."]}, "run_times": {"this_property": ["r²SCAN single point (12 atoms, 256 k-points, spin-polarised): 54 s on 4 vCPUs (Intel Xeon).", "NumPy and SciPy, dipolar sum over the spin density: 11 s on 4 vCPUs (Intel Xeon).", "r²SCAN single point with force-theorem magnetic anisotropy, continued from the converged state (12 atoms, 256 k-points, 2,048-point k-mesh for the non-self-consistent bands, spin-polarised): 7.2 min on 4 vCPUs (Intel Xeon).", "Together these used 33 vCPU-minutes."]}}